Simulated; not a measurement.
{"formula": "SrO", "space_group": "Fm-3m", "property": "barrier to an ion's migration", "of": {"ion": "Sr", "charge": 2, "mechanism": "vacancy", "path": "the easiest"}, "method": {"name": "HSE06 in a supercell, on paths from nudged elastic bands in the learned potential PET-MAD", "program": "The DFT code, with UPET 0.3.1 and ASE 3.30 for the paths", "known_error": "In our tests on 21 barriers of charged defects in insulators, nearly all of them vacancies, HSE06 missed the measured one by 0.16 eV on average and was too low in 17, where r²SCAN missed by 0.13 eV."}, "notes": ["The barrier is the least energy, above the lowest form of one isolated vacancy, at which the hops that were found join into an endless path. The energy to make the vacancy, its binding to other defects, and zero-point motion are left out.", "The supercell has 54 atoms and repeats every 10.9 Å, with the crystal's lattice held. The vacancy is made by removing Sr²⁺, against a uniform background charge, so no polaron goes with it. The lattice is r²SCAN's, and HSE06's own could give another barrier. The potential has no notion of charge, so its own energies may be those of another charge.", "The potential's own values, the neighbours at the saddle and the size corrections come from structures that the learned potential PET-MAD relaxed and DFT didn't. The potential was trained on r²SCAN, and has no notion of charge.", "Each energy has its own size correction, for the strain between the defect and its periodic copies, which the potential finds in a cell of 324 atoms. By a sum over point charges, the charge's interaction with its copies makes the barrier too high by about 0.9 eV divided by the static permittivity, which wasn't calculated.", "HSE06 samples the supercell's whole zone with one special k-point.", "Fixed settings of the search for hops, unless a run says otherwise: BFGS relaxes the defect's forms to 0.015 eV/Å or for 150 steps, whichever comes first. A band starts with 5 to 9 images between its ends, and has springs of 1 eV/Å² and the improved tangent. FIRE moves it to 0.3 eV/Å or for 25 steps, and then, with its top image climbing and looser limits for the others, to 0.04 eV/Å or for 80 steps. A band that passes a resting place is split there. A top image that hasn't settled is then moved on its own, by BFGS. A hop is given up if its ends relax to other places, if over 0.12 eV/Å is left on its top image, or if an atom jumps over 2.2 Å between images. In a larger cell BFGS relaxes each form and saddle to 0.01 eV/Å or for 110 steps, with a saddle kept from moving along its band. Any band still running 120 minutes into the search is stopped, and so is any relaxation at 180 minutes.", "Fixed settings of DFT's correction of a hop: it takes up to 10 quasi-Newton steps, which start from the potential's force constants and move no atom over 0.2 Å. They end once the next is predicted to change the energy by under 0.02 eV, or 0.06 after the last that is allowed, and that change is added. A saddle whose first forces reach 0.15 eV/Å (rms) is also tested by a step off it, if any step is left. HSE06 takes its own such steps after the semilocal functional's, from that one's geometry and force constants wherever it has settled the cell.", "The remaining notes are on the crystal's structure and ground state.", "The gap in r²SCAN is typically 20 to 30% too narrow, by our tests."], "caution": "Some of these results are doubtful; see the notes after them.", "values": {"barrier_eV": 1.7, "path_crosses_the_crystal": "in all three directions", "hops_calculated_in_DFT": [{"between": "two Sr sites", "length_Å": 3.65, "direction": "along ⟨110⟩", "saddle_above_the_lowest_form_eV": 1.7}], "neighbours_of_the_moving_ion": {"at_the_limiting_saddle": "2 O at 2.26 Å, 2 more O at 2.72 Å and 4 Sr at 3.07 to 3.57 Å", "nearest_other_atom_there": "O at 3.57 Å", "nearest_O_there_had_they_not_moved": "1.87 Å", "nearest_O_when_it_is_on_its_lattice_site": "6 at 2.58 Å"}, "size_correction_in_the_barrier_eV": -0.06, "by_the_learned_potential_alone": {"barrier_eV": 1.84, "energies_along_the_limiting_hop_without_size_correction_eV": [0.0, 0.32, 1.0, 1.66, 1.9, 1.7, 1.05, 0.33, 0.0], "limiting_hop_bows_by_Å": 0.4}}, "structure": {"cell": {"a": 5.16}, "sites": [["Sr", "4a", 0, 0, 0], ["O", "4b", 0.5, 0.5, 0.5]], "relaxed_in": "r²SCAN", "starting_structure": "a measured one from the Crystallography Open Database"}, "ground_state": {"method": "r²SCAN", "program": "dft", "energy_above_hull_meV_per_atom": 0, "magnetic_order": "none"}, "notes_on_the_results": {"notes": ["For the vacancy and the saddle, DFT's energy is that of a structure which the potential relaxed and DFT didn't, since DFT's forces on it were already small.", "For comparison, r²SCAN by the DFT code puts the limiting saddle 1.76 eV above the same form of the vacancy, with the same correction for the cell's size, where HSE06 has 1.70. The semilocal functional's forces were already small for the vacancy and the saddle, which it left as the potential had relaxed them.", "On the vacancy and the saddle as the potential had relaxed them, HSE06 found forces of 0.03 and 0.05 eV/Å (rms), so small that the gain from relaxing was only estimated.", "In the supercell the potential has 1.90 eV for the saddle that limits its own easiest path, and on the same structures, with no atom moved, a second potential, PET-OMat, has 1.80 eV.", "The search follows a limited number of forms and hops, and can miss a lower path. Of 2 candidate hops, 1 was followed to a saddle.", "The remaining notes are on the crystal's structure and ground state.", "Learned potentials relaxed some other structures of this formula and put them higher, and DFT didn't calculate them, so one may still be lower."]}, "run_times": {"this_property": ["HSE06 single point, 3 runs: from 4 s (2 atoms, 5×5×5 k-mesh) to 37 s (53 atoms, 1 k-point, charged cell) on 16 vCPUs, summing to 66 s.", "r²SCAN single point, 3 runs: from 5 s (2 atoms, 5×5×5 k-mesh) to 24 s (53 atoms, 1 k-point, charged cell) on 4 vCPUs (Intel Xeon), summing to 51 s.", "The learned potential PET-MAD, relaxations and nudged elastic bands for a vacancy's hops (53 atoms, at least 1 path, minima and saddles relaxed again with 323 atoms): 55 s on 16 vCPUs (Intel Xeon).", "The learned potential PET-MAD, finite-difference Hessian to precondition DFT's steps, 2 runs (53 atoms): 26 s each on 4 vCPUs (AMD EPYC).", "Together these used 39 vCPU-minutes."]}}